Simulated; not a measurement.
{"material": "amorphous Si₆₁B₃₉ oxide", "family": "silicate glasses and oxynitrides", "design": {"base": "B", "second": "Si", "second_percent": 61, "third": null, "third_percent": 0, "fourth": null, "fourth_percent": 0, "nitrogen": 0}, "nominal_atomic_percent": {"B": 13.9, "O": 64.35, "Si": 21.75}, "method": "One cell of this glass, which learned potentials quenched from the melt and DFT then relaxed. One cell's values scatter about the glass's. Springs kept the hot anions from pairing. So fast a quench leaves more disorder than a real glass has, and the composition may really crystallise or unmix. VASP then calculated the cells in r²SCAN+rVV10 at one k-point, without spin. A cell counts as relaxed if no force is over 0.15 eV/Å. A learned potential proposes how the ions follow a strain or a field, and directions in which it slides are pinned. That can leave one cell's modulus a fifth too high. The moduli are Voigt's averages, an upper bound. Neighbours are counted within 1.32 times the cation's usual distance to its three nearest anions, and their means are over the cations. The mean bond length averages each kind of bond's median. The formation energy is from the elements' crystals and molecules, whose runs had their own cutoff and k-meshes, with no correction. The electrons' responses are plain r²SCAN's. The spectrum is of independent electrons on a finer mesh, with the empty bands raised by HSE06's shift. Tauc's line is fitted where α is 30,000 to 200,000 per cm, and no gap is given where it ends well below the cells' lowest transitions. The index is at 633 nm, from ε∞ in a finite field, with that spectrum's dispersion.", "check_against_measurements": {"summary": "Against measurements on dense films and bulk glasses of oxides and oxynitrides, this method's mean error, and its root-mean-square error in a change, were: density 1% low and 5% (45 cases); Young's modulus 18% low and 21% (29 cases); index 1% high and 3% (34 cases); dielectric constant κ 3% low and 37% (76 cases); Tauc gap 13% low and 23% (31 cases, and 1 with no value). Over amorphous materials of all sorts, they were 1% high and 2% for 50 bond lengths, and 1% high and 13% for 53 coordination numbers. No formation energy or thermal conductivity was compared.", "properties": {"density": {"bar": "met", "least_change_taken_as_resolved": "12%"}, "Young's modulus": {"bar": "missed, with an error in a change of 21% (23% among films), against a bar of 11% and 64% for predicting no change", "least_change_taken_as_resolved": "26%"}, "refractive index": {"bar": "missed, with an error in a change of 4.1% among films, against a bar of 3.5% and 19% for predicting no change", "least_change_taken_as_resolved": "7%"}, "dielectric constant κ": {"bar": "missed, with an error in a change of 37% (45% among films), against a bar of 15% and 90% for predicting no change", "least_change_taken_as_resolved": "57%"}, "Tauc gap": {"bar": "missed, with an error in a change of 23%, against a bar of 9% and 39% for predicting no change", "least_change_taken_as_resolved": "26%"}, "mean bond length": {"bar": "missed, with an error in a change of 2.7% among films, against a bar of 2% and 22% for predicting no change", "least_change_taken_as_resolved": "4%"}, "mean coordination number": {"bar": "missed, with an error in a change of 13% (15% among films), against a bar of 10% and 69% for predicting no change", "least_change_taken_as_resolved": "17%"}}}, "atoms_in_the_cell": {"B": 14, "O": 65, "Si": 22}, "density_g_per_cm3": 2.063, "youngs_modulus_gpa": 46.366, "mean_coordination": 3.556, "mean_bond_length_angstrom": 1.541, "formation_energy_ev_per_atom": -2.783, "bulk_modulus_gpa": 29.515, "shear_modulus_gpa": 18.723, "failures": [], "structure_from_the_learned_potential": {"cubic_cell_side_angstrom": 11.332, "positions_angstrom": {"B": [[11.267, 9.61, 10.712], [5.707, 5.604, 8.869], [0.542, 2.984, 6.366], [9.519, 7.974, 6.302], [4.288, 10.405, 3.436], [5.255, 3.037, 1.109], [5.766, 0.711, 0.273], [6.041, 7.209, 10.974], [3.158, 10.895, 10.817], [7.456, 3.843, 0.447], [8.497, 2.026, 7.573], [1.396, 8.0, 5.405], [5.251, 6.886, 2.047], [4.853, 0.698, 9.458]], "O": [[0.297, 3.336, 7.592], [3.747, 0.194, 2.923], [5.591, 10.379, 3.762], [9.237, 1.976, 6.402], [9.025, 2.745, 8.584], [10.934, 8.602, 0.274], [5.087, 4.489, 5.673], [9.774, 7.225, 5.259], [2.369, 7.282, 4.766], [3.408, 9.644, 10.287], [6.505, 5.462, 7.761], [5.359, 6.691, 0.705], [10.862, 3.829, 10.042], [8.269, 4.083, 10.705], [7.279, 1.463, 7.699], [3.989, 6.943, 2.598], [3.477, 2.988, 4.295], [4.925, 0.52, 8.117], [7.996, 3.628, 1.682], [2.151, 3.945, 9.258], [0.837, 9.126, 4.885], [7.085, 6.192, 5.32], [4.589, 4.809, 8.981], [10.226, 9.618, 3.259], [5.413, 1.674, 1.157], [0.983, 7.571, 6.634], [8.212, 10.645, 10.9], [4.29, 3.624, 1.853], [2.181, 1.973, 2.117], [9.436, 1.751, 10.956], [0.326, 6.144, 1.295], [2.036, 7.639, 0.028], [2.709, 5.568, 7.25], [3.467, 9.324, 3.583], [6.061, 6.551, 9.778], [3.648, 0.639, 10.146], [6.503, 10.835, 6.163], [1.077, 8.388, 2.401], [6.712, 8.406, 11.066], [10.775, 10.865, 10.808], [2.442, 11.034, 0.646], [3.451, 3.11, 7.087], [5.294, 1.796, 5.844], [8.992, 2.843, 3.917], [0.878, 9.387, 9.754], [2.542, 7.624, 8.769], [6.363, 7.027, 2.85], [7.933, 9.451, 1.877], [5.913, 10.761, 0.741], [9.292, 8.68, 7.266], [1.974, 4.476, 2.608], [0.751, 2.62, 5.218], [10.689, 3.907, 2.15], [0.138, 5.77, 3.909], [9.901, 4.585, 5.706], [6.106, 3.785, 0.323], [0.482, 5.847, 8.568], [5.941, 0.966, 10.248], [1.115, 10.986, 2.903], [8.966, 5.409, 3.403], [7.313, 8.694, 4.768], [9.42, 0.265, 1.718], [7.5, 3.733, 5.994], [4.926, 7.615, 4.967], [8.12, 11.022, 3.999]], "Si": [[6.881, 10.26, 4.709], [10.015, 5.772, 4.6], [8.955, 3.261, 5.471], [9.456, 0.219, 0.094], [6.523, 4.982, 6.221], [2.342, 0.373, 2.133], [0.592, 4.259, 8.917], [2.242, 8.552, 10.041], [8.939, 10.423, 2.732], [1.663, 6.679, 7.79], [4.294, 3.067, 5.68], [9.17, 3.923, 2.721], [3.289, 4.334, 8.147], [6.443, 7.377, 4.449], [3.664, 7.763, 3.964], [7.18, 9.759, 0.464], [2.984, 3.228, 2.762], [0.486, 5.047, 2.481], [0.505, 9.562, 3.355], [9.404, 3.101, 10.09], [0.745, 7.666, 1.001], [6.007, 0.826, 6.94]]}}, "structure_relaxed_by_dft": {"cubic_cell_side_angstrom": 11.335, "positions_angstrom": {"B": [[11.271, 9.616, 10.725], [5.727, 5.596, 8.87], [0.55, 3.011, 6.352], [9.504, 7.979, 6.302], [4.294, 10.407, 3.429], [5.264, 3.044, 1.12], [5.773, 0.715, 0.275], [6.047, 7.197, 10.98], [3.146, 10.906, 10.823], [7.463, 3.852, 0.436], [8.51, 2.017, 7.571], [1.387, 8.001, 5.409], [5.249, 6.868, 2.055], [4.847, 0.7, 9.456]], "O": [[0.314, 3.363, 7.58], [3.747, 0.184, 2.897], [5.597, 10.396, 3.765], [9.252, 1.967, 6.397], [9.039, 2.741, 8.578], [10.938, 8.605, 0.281], [5.098, 4.49, 5.673], [9.775, 7.222, 5.267], [2.363, 7.285, 4.769], [3.412, 9.65, 10.307], [6.529, 5.443, 7.766], [5.37, 6.68, 0.713], [10.868, 3.82, 10.043], [8.268, 4.085, 10.689], [7.284, 1.465, 7.694], [3.986, 6.928, 2.607], [3.473, 2.985, 4.302], [4.922, 0.527, 8.113], [8.011, 3.644, 1.668], [2.157, 3.944, 9.267], [0.825, 9.125, 4.886], [7.097, 6.188, 5.326], [4.597, 4.812, 8.971], [10.224, 9.616, 3.246], [5.43, 1.68, 1.16], [0.975, 7.566, 6.64], [8.213, 10.64, 10.9], [4.296, 3.623, 1.87], [2.177, 1.98, 2.123], [9.42, 1.755, 10.96], [0.327, 6.147, 1.301], [2.036, 7.644, 0.027], [2.703, 5.57, 7.255], [3.483, 9.318, 3.585], [6.081, 6.533, 9.788], [3.638, 0.641, 10.143], [6.498, 10.832, 6.167], [1.082, 8.394, 2.404], [6.695, 8.407, 11.077], [10.778, 10.874, 10.826], [2.414, 11.055, 0.639], [3.452, 3.116, 7.086], [5.304, 1.802, 5.845], [8.996, 2.84, 3.911], [0.882, 9.395, 9.766], [2.547, 7.637, 8.768], [6.363, 7.012, 2.86], [7.933, 9.453, 1.875], [5.915, 10.763, 0.738], [9.262, 8.691, 7.256], [1.978, 4.484, 2.615], [0.731, 2.672, 5.192], [10.699, 3.908, 2.153], [0.136, 5.778, 3.912], [9.902, 4.582, 5.708], [6.109, 3.797, 0.331], [0.488, 5.853, 8.589], [5.931, 0.964, 10.251], [1.112, 10.995, 2.915], [8.97, 5.408, 3.405], [7.311, 8.696, 4.765], [9.407, 0.27, 1.715], [7.509, 3.721, 5.992], [4.928, 7.602, 4.974], [8.126, 11.026, 4.004]], "Si": [[6.884, 10.265, 4.712], [10.017, 5.774, 4.606], [8.964, 3.249, 5.467], [9.45, 0.222, 0.091], [6.537, 4.973, 6.224], [2.331, 0.378, 2.13], [0.597, 4.259, 8.925], [2.248, 8.559, 10.045], [8.936, 10.427, 2.731], [1.662, 6.686, 7.8], [4.299, 3.069, 5.681], [9.175, 3.923, 2.717], [3.292, 4.337, 8.151], [6.448, 7.371, 4.457], [3.663, 7.757, 3.971], [7.177, 9.756, 0.461], [2.983, 3.233, 2.769], [0.49, 5.05, 2.486], [0.499, 9.567, 3.357], [9.406, 3.1, 10.085], [0.745, 7.67, 1.005], [6.011, 0.827, 6.941]]}}, "run_times": ["melt and quench on the learned potential PET-MAD-S 1.6 (with VASP's single points, to correct its pressure), 6 runs (101 atoms): 6,829 to 8,253 s each on 4 vCPUs (AMD EPYC).", "r²SCAN+rVV10 relaxation in VASP, 6 runs (101 atoms): 195 to 372 s each on 16 vCPUs (AMD EPYC, Intel Xeon).", "r²SCAN response to a field in VASP, 4 runs (101 atoms): 624 to 1,955 s each on 16 vCPUs (AMD EPYC, Intel Xeon).", "r²SCAN response to a field in VASP (again, by damped steps, as the Born charges had missed their sum rule), 3 runs (101 atoms): 1,307 to 2,708 s each on 16 vCPUs (AMD EPYC).", "r²SCAN+rVV10 force constants in VASP, 4 runs (101 atoms): 436 to 773 s each on 16 vCPUs (AMD EPYC, Intel Xeon).", "r²SCAN+rVV10 elastic constants in VASP, 6 runs (101 atoms): 691 to 1,193 s each on 16 vCPUs (AMD EPYC).", "HSE06 levels in VASP, 4 runs (101 atoms): 136 to 221 s each on 16 vCPUs (AMD EPYC).", "r²SCAN optical spectrum in VASP, 4 runs (101 atoms): 351 to 750 s each on 16 vCPUs (AMD EPYC, Intel Xeon)."]}